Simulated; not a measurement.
{"material": "amorphous Si₁O₀.₄₄N₁.₀₄ on InAlAs₂", "family": "amorphous insulators on silicon, germanium and other cubic channels", "design": {"channel": "InAlAs2", "host": "Si", "guest": null, "share": 0.2, "nitrogen": 0.7}, "what": "one periodic stack of amorphous Si₁O₀.₄₄N₁.₀₄ and InAlAs₂(001), with two interfaces", "formula": "Al24In24As40N82O35Si73", "method": "A stack is periodic, with two abrupt interfaces on InAlAs₂(001), and has no native oxide, interlayer, hydrogen or fixed charge. Both of the channel's faces end in Al and In. The insulator has just enough extra anions to take the electrons of the faces' cut bonds. The channel is an unstrained, ordered cell of eight atoms, and not a random alloy. The insulator was melted and quenched between the faces by the learned potential PET-MAD, with every mass set to 25 u, under restraints that keep the channel whole, its back bonds free of anions, the anions apart and the film unpolarised. Then r²SCAN relaxed it for up to about eight steps at one k-point, with the channel's inner planes held, and lined up the two sides by the potentials at their atoms. The insulator's edges are medians over 5 cells of the glass alone, which PET-MAD quenched and r²SCAN relaxed. They are from PBE0 with 1/ε∞ of exact exchange, in one snapshot of PET-MAD's zero-point and 300 K vibrations. The channel's edges are HSE06's at r²SCAN's lattice, with the valence edge raised as spin–orbit coupling raises r²SCAN's. The code is our DFT code, but for the channel's lattice and spin–orbit shift and the glass's ε∞, which are VASP's.", "check_against_measurements": {"summary": "This method failed its check, against internal photoemission from one group on 12 channels and photoemission from seven groups on silicon. Between channels, a change in the insulator's conduction edge over the channel's valence edge was 0.68 eV off (root mean square), where 0.5 was allowed and predicting no change gives 0.70. A change of insulator was 0.69 eV off for electrons, against 0.64, and 0.87 for holes, against 0.92. Without silica, both were about twice as far off as predicting no change. Against internal photoemission, the conduction edges of insulators other than silica lay 0.5 eV too low on silicon, on average, and 0.5 eV too high on germanium. Barriers for holes were 0.7 eV too high on average, and Al₂O₃'s and HfO₂'s on silicon 0.9 to 2.3 eV too high. Nine of the alloy channels weren't compared, SiGe among them. The channel's gap, which the barrier for electrons subtracts, is unchecked, as are the density, the permittivity and the bonds.", "properties": {}}, "caveats": ["The potential feels no long-range field, and it sets where the ions near the interface end up, and so the interface's dipole. Melting eight pairs again in r²SCAN moved their mean barriers by up to 0.7 eV, and the standard errors leave that out.", "A stack has a gap if r²SCAN gives it over 0.3 eV at its one k-point. The others are averaged in, and the mean is unsound if they are the majority.", "By our own rule, a cell is partly crystallised if its cations' strongest Bragg peak is over half a perfect crystal's. Glassy ones have 0.15 to 0.4 of it, and some lie between.", "The hybrid's gaps of these glasses can miss those of real films by about 2 eV either way. Silica's is 9.9 eV against a measured 8.9 (Afanas'ev and Stesmans, 2000)."], "this_stack": {"electron_barrier_ev": 2.577, "hole_barrier_ev": 1.85, "r2scan_gap_at_one_k_point_ev": 0.023}, "mean_of_all_stacks": {"electron_barrier_ev": 2.588, "hole_barrier_ev": 1.84, "percent_with_a_gap": 50.0}, "partly_crystallised": false, "strongest_bragg_peak_of_the_cations": 0.18, "mean_atom_of_the_channel_faces": {"bonds_to_insulator_anions": 1.938, "bonds_to_insulator_cations": 0.312, "bonds_along_the_face": 0.0, "share_with_under_four_bonds": 0.188}, "largest_force_left_ev_angstrom": 0.066, "quench_ps": 13.8, "structure_from_learned_potential": {"lattice_angstrom": [[11.771, 0.0, 0.0], [0.0, 11.771, 0.0], [0.0, 0.0, 33.54]], "sites_fractional": [["Al", 0.0148, 0.9975, 0.4263], ["In", 0.2688, 0.2863, 0.4352], ["Al", 0.0048, 0.502, 0.4424], ["In", 0.2484, 0.7111, 0.4331], ["Al", 0.5127, 0.0084, 0.4447], ["In", 0.7622, 0.2664, 0.4361], ["Al", 0.471, 0.4718, 0.4392], ["In", 0.793, 0.7952, 0.4357], ["As", 0.1163, 0.3844, 0.3921], ["As", 0.3899, 0.1279, 0.3983], ["As", 0.1279, 0.8605, 0.3902], ["As", 0.408, 0.623, 0.393], ["As", 0.6072, 0.3696, 0.3923], ["As", 0.8961, 0.1395, 0.3903], ["As", 0.6297, 0.8932, 0.3953], ["As", 0.8873, 0.6254, 0.3953], ["Al", 0.0091, 0.2598, 0.3484], ["In", 0.2544, 0.0037, 0.3516], ["Al", 0.9996, 0.7445, 0.3501], ["In", 0.2577, 0.5065, 0.3502], ["Al", 0.4993, 0.2451, 0.3497], ["In", 0.7594, 0.0111, 0.3495], ["Al", 0.5135, 0.7614, 0.3517], ["In", 0.7485, 0.5035, 0.3519], ["As", 0.1142, 0.125, 0.3071], ["As", 0.3858, 0.375, 0.3071], ["As", 0.1142, 0.625, 0.3071], ["As", 0.3858, 0.875, 0.3071], ["As", 0.6142, 0.125, 0.3071], ["As", 0.8858, 0.375, 0.3071], ["As", 0.6142, 0.625, 0.3071], ["As", 0.8858, 0.875, 0.3071], ["Al", 0.0, 0.0, 0.2632], ["In", 0.25, 0.25, 0.2632], ["Al", 0.0, 0.5, 0.2632], ["In", 0.25, 0.75, 0.2632], ["Al", 0.5, 0.0, 0.2632], ["In", 0.75, 0.25, 0.2632], ["Al", 0.5, 0.5, 0.2632], ["In", 0.75, 0.75, 0.2632], ["As", 0.1142, 0.375, 0.2193], ["As", 0.3858, 0.125, 0.2193], ["As", 0.1142, 0.875, 0.2193], ["As", 0.3858, 0.625, 0.2193], ["As", 0.6142, 0.375, 0.2193], ["As", 0.8858, 0.125, 0.2193], ["As", 0.6142, 0.875, 0.2193], ["As", 0.8858, 0.625, 0.2193], ["Al", 0.0, 0.25, 0.1755], ["In", 0.25, 0.0, 0.1755], ["Al", 0.0, 0.75, 0.1755], ["In", 0.25, 0.5, 0.1755], ["Al", 0.5, 0.25, 0.1755], ["In", 0.75, 0.0, 0.1755], ["Al", 0.5, 0.75, 0.1755], ["In", 0.75, 0.5, 0.1755], ["As", 0.1142, 0.125, 0.1316], ["As", 0.3858, 0.375, 0.1316], ["As", 0.1142, 0.625, 0.1316], ["As", 0.3858, 0.875, 0.1316], ["As", 0.6142, 0.125, 0.1316], ["As", 0.8858, 0.375, 0.1316], ["As", 0.6142, 0.625, 0.1316], ["As", 0.8858, 0.875, 0.1316], ["Al", 0.0057, 0.9899, 0.0902], ["In", 0.2448, 0.2584, 0.0864], ["Al", 0.0085, 0.4983, 0.0852], ["In", 0.2539, 0.7467, 0.0823], ["Al", 0.4938, 0.0037, 0.0895], ["In", 0.7525, 0.249, 0.0898], ["Al", 0.495, 0.5114, 0.0865], ["In", 0.756, 0.7426, 0.0853], ["As", 0.1237, 0.3863, 0.0378], ["As", 0.3845, 0.1266, 0.0451], ["As", 0.1036, 0.8733, 0.0418], ["As", 0.4041, 0.6403, 0.035], ["As", 0.6091, 0.3733, 0.0508], ["As", 0.9005, 0.1251, 0.051], ["As", 0.6159, 0.8841, 0.0471], ["As", 0.8913, 0.6165, 0.0374], ["Al", 0.9928, 0.2526, 1.0], ["In", 0.2075, 0.048, 0.0072], ["Al", 0.9896, 0.7517, 0.9902], ["In", 0.3055, 0.4734, 0.9919], ["Al", 0.5089, 0.2472, 0.0021], ["In", 0.7413, 0.0318, 0.0115], ["Al", 0.5238, 0.8144, 0.9874], ["In", 0.7642, 0.455, 0.0037], ["Si", 0.1265, 0.6183, 0.7763], ["N", 0.83, 0.7607, 0.682], ["O", 0.6318, 0.4839, 0.5413], ["N", 0.508, 0.096, 0.4938], ["N", 0.6621, 0.3075, 0.756], ["N", 0.8352, 0.9242, 0.6178], ["O", 0.8091, 0.1827, 0.9243], ["O", 0.2229, 0.0479, 0.6639], ["Si", 0.6531, 0.3581, 0.8053], ["N", 0.0905, 0.2765, 0.816], ["N", 0.2996, 0.9161, 0.7724], ["N", 0.9027, 0.6999, 0.6147], ["O", 0.3662, 0.7665, 0.8302], ["N", 0.0064, 0.082, 0.6419], ["N", 0.3915, 0.5448, 0.5439], ["N", 0.09, 0.7737, 0.9467], ["N", 0.1625, 0.1435, 0.887], ["N", 0.3262, 0.7898, 0.9195], ["Si", 0.3828, 0.1024, 0.5179], ["Si", 0.7443, 0.8223, 0.937], ["N", 0.7362, 0.8123, 0.8843], ["Si", 0.7112, 0.173, 0.7432], ["O", 0.6315, 0.407, 0.6808], ["Si", 0.2228, 0.029, 0.8607], ["Si", 0.0842, 0.6377, 0.4994], ["N", 0.8395, 0.6573, 0.7542], ["N", 0.7312, 0.9718, 0.9443], ["O", 0.9451, 0.3587, 0.459], ["N", 0.5133, 0.7065, 0.6842], ["O", 0.718, 0.0449, 0.4862], ["N", 0.1801, 0.7034, 0.737], ["N", 0.0519, 0.2921, 0.5382], ["N", 0.446, 0.8753, 0.5431], ["Si", 0.4138, 0.238, 0.8015], ["N", 0.5794, 0.6792, 0.5424], ["N", 0.9715, 0.565, 0.6806], ["Si", 0.8676, 0.9887, 0.7791], ["Si", 0.5984, 0.3814, 0.5069], ["N", 0.6605, 0.3759, 0.9495], ["O", 0.6757, 0.7359, 0.6243], ["Si", 0.6536, 0.4395, 0.6342], ["Si", 0.4288, 0.0705, 0.6061], ["Si", 0.2911, 0.6529, 0.5362], ["N", 0.7349, 0.4724, 0.8088], ["Si", 0.9175, 0.5524, 0.7304], ["N", 0.9332, 0.3127, 0.6653], ["N", 0.2824, 0.8163, 0.6783], ["Si", 0.1745, 0.829, 0.7676], ["O", 0.6506, 0.3234, 0.6054], ["N", 0.4773, 0.1465, 0.8334], ["Si", 0.8382, 0.8869, 0.856], ["N", 0.8783, 0.9626, 0.5376], ["Si", 0.9224, 0.303, 0.7176], ["Si", 0.9012, 0.1897, 0.6397], ["Si", 0.4146, 0.8054, 0.7035], ["N", 0.2154, 0.083, 0.8154], ["N", 0.6943, 0.1089, 0.5634], ["O", 0.3801, 0.1547, 0.7635], ["Si", 0.9547, 0.7005, 0.6623], ["Si", 0.986, 0.8515, 0.9237], ["N", 0.2446, 0.1627, 0.5151], ["Si", 0.696, 0.6875, 0.8631], ["Si", 0.6869, 0.4268, 0.7259], ["N", 0.8505, 0.305, 0.9871], ["N", 0.5361, 0.9107, 0.8141], ["N", 0.4486, 0.7567, 0.7514], ["O", 0.8368, 0.1939, 0.7213], ["N", 0.2075, 0.3647, 0.7453], ["N", 0.969, 0.4677, 0.5995], ["Si", 0.885, 0.6649, 0.5142], ["N", 0.046, 0.8179, 0.662], ["Si", 0.7733, 0.9765, 0.5729], ["N", 0.9017, 0.9359, 0.4556], ["Si", 0.1484, 0.8007, 0.6988], ["N", 0.4242, 0.3442, 0.9717], ["N", 0.4842, 0.9449, 0.9547], ["O", 0.5856, 0.478, 0.4725], ["Si", 0.5726, 0.6907, 0.7315], ["O", 0.5013, 0.5357, 0.9414], ["N", 0.0947, 0.1651, 0.9744], ["N", 0.6653, 0.8028, 0.7451], ["O", 0.6726, 0.8849, 0.5634], ["O", 0.026, 0.5379, 0.7589], ["Si", 0.8564, 0.0238, 0.4912], ["N", 0.8184, 0.033, 0.8671], ["O", 0.4814, 0.3401, 0.5288], ["Si", 0.4938, 0.0142, 0.8524], ["O", 0.909, 0.1572, 0.491], ["O", 0.1266, 0.072, 0.4518], ["N", 0.3503, 0.4139, 0.4697], ["N", 0.439, 0.9487, 0.6898], ["O", 0.1142, 0.9014, 0.7316], ["Si", 0.9453, 0.3511, 0.5698], ["N", 0.3065, 0.7377, 0.495], ["Si", 0.5932, 0.0402, 0.9411], ["Si", 0.1837, 0.2491, 0.5525], ["N", 0.1783, 0.8892, 0.8629], ["Si", 0.5195, 0.392, 0.9376], ["Si", 0.2701, 0.0672, 0.7694], ["O", 0.1802, 0.1892, 0.5978], ["N", 0.4956, 0.334, 0.8895], ["N", 0.6334, 0.5618, 0.7419], ["N", 0.6262, 0.1554, 0.9741], ["Si", 0.1172, 0.0872, 0.9333], ["Si", 0.1876, 0.3771, 0.7938], ["Si", 0.523, 0.5599, 0.5654], ["Si", 0.6429, 0.1345, 0.5133], ["Si", 0.5337, 0.0587, 0.685], ["N", 0.9829, 0.0022, 0.9267], ["N", 0.9618, 0.8198, 0.8724], ["O", 0.171, 0.5871, 0.5325], ["N", 0.7836, 0.5002, 0.6327], ["Si", 0.5619, 0.8069, 0.5634], ["O", 0.7664, 0.1473, 0.6414], ["N", 0.1529, 0.1319, 0.7473], ["N", 0.5018, 0.3601, 0.8098], ["Si", 0.0872, 0.1383, 0.7954], ["O", 0.0473, 0.9014, 0.5881], ["Si", 0.9857, 0.9352, 0.6303], ["Si", 0.8611, 0.5722, 0.5966], ["N", 0.8774, 0.2424, 0.5926], ["N", 0.6242, 0.0917, 0.7176], ["Si", 0.005, 0.8867, 0.5422], ["N", 0.8106, 0.6051, 0.5518], ["Si", 0.1679, 0.2808, 0.8614], ["O", 0.101, 0.961, 0.5188], ["Si", 0.091, 0.7768, 0.8525], ["Si", 0.6938, 0.6175, 0.5229], ["Si", 0.3631, 0.413, 0.5208], ["Si", 0.1342, 0.2621, 0.7239], ["N", 0.4819, 0.7696, 0.6054], ["N", 0.304, 0.311, 0.8284], ["N", 0.8769, 0.7994, 0.9539], ["N", 0.668, 0.6985, 0.8147], ["Si", 0.1423, 0.1451, 0.6437], ["N", 0.6735, 0.5791, 0.8911], ["N", 0.0016, 0.7517, 0.5204], ["Si", 0.5527, 0.6818, 0.6369], ["N", 0.1626, 0.4075, 0.8829], ["N", 0.839, 0.4299, 0.7246], ["Si", 0.386, 0.8539, 0.4977], ["Si", 0.4157, 0.3972, 0.8508], ["O", 0.1555, 0.2487, 0.6746], ["N", 0.6753, 0.2672, 0.4952], ["O", 0.2729, 0.7421, 0.574], ["Si", 0.7965, 0.7895, 0.6339], ["Si", 0.2052, 0.7, 0.9289], ["Si", 0.9178, 0.4505, 0.65], ["O", 0.4184, 0.1279, 0.5638], ["Si", 0.2129, 0.5258, 0.8609], ["N", 0.1179, 0.6098, 0.4523], ["O", 0.2699, 0.356, 0.5504], ["Si", 0.3061, 0.8195, 0.8697], ["N", 0.9799, 0.0484, 0.7991], ["Si", 0.7688, 0.131, 0.833], ["Si", 0.733, 0.2122, 0.5989], ["N", 0.7652, 0.6888, 0.4868], ["N", 0.367, 0.9675, 0.8755], ["Si", 0.7409, 0.2596, 0.9581], ["O", 0.8706, 0.9112, 0.7383], ["N", 0.5062, 0.1209, 0.6409], ["N", 0.1869, 0.5211, 0.8089], ["N", 0.5734, 0.0802, 0.8922], ["Si", 0.7256, 0.5908, 0.7831], ["Si", 0.8455, 0.0527, 0.9175], ["N", 0.3414, 0.9568, 0.6103], ["N", 0.6895, 0.2475, 0.843], ["N", 0.7967, 0.8844, 0.8082], ["N", 0.2359, 0.0035, 0.9455], ["O", 0.8628, 0.3668, 0.5302], ["N", 0.5537, 0.5432, 0.6157], ["N", 0.1018, 0.7491, 0.8028], ["Si", 0.3159, 0.9485, 0.6613], ["Si", 0.5625, 0.2148, 0.8685], ["Si", 0.1788, 0.0456, 0.4944], ["Si", 0.946, 0.2896, 0.5014], ["Si", 0.4156, 0.8404, 0.7918], ["Si", 0.6052, 0.6163, 0.9309], ["O", 0.3105, 0.9824, 0.4979], ["O", 0.2337, 0.5881, 0.9528], ["N", 0.6311, 0.7379, 0.9555], ["O", 0.3589, 0.5176, 0.8631], ["O", 0.9642, 0.558, 0.4964], ["Si", 0.3683, 0.8345, 0.5854], ["N", 0.7603, 0.0958, 0.7849], ["Si", 0.8066, 0.7874, 0.731], ["N", 0.1753, 0.6686, 0.877], ["Si", 0.3528, 0.9343, 0.9309], ["Si", 0.6617, 0.8383, 0.7958], ["O", 0.4591, 0.8756, 0.4586]]}, "structure_after_r2scan": {"lattice_angstrom": [[11.771, 0.0, 0.0], [0.0, 11.771, 0.0], [0.0, 0.0, 33.54]], "sites_fractional": [["Al", 0.0087, 0.9981, 0.4284], ["In", 0.2659, 0.2841, 0.4358], ["Al", 0.0021, 0.4989, 0.4441], ["In", 0.2417, 0.7102, 0.4348], ["Al", 0.5099, 0.0036, 0.4471], ["In", 0.7519, 0.2618, 0.438], ["Al", 0.4649, 0.4715, 0.4414], ["In", 0.7885, 0.7942, 0.4376], ["As", 0.1146, 0.3826, 0.3926], ["As", 0.3884, 0.1251, 0.3997], ["As", 0.124, 0.8613, 0.392], ["As", 0.4038, 0.6234, 0.3948], ["As", 0.6031, 0.37, 0.3936], ["As", 0.8908, 0.1407, 0.392], ["As", 0.6253, 0.8909, 0.3965], ["As", 0.885, 0.6254, 0.3967], ["Al", 0.0064, 0.2577, 0.3489], ["In", 0.253, 0.0015, 0.3523], ["Al", 0.9986, 0.7438, 0.3508], ["In", 0.2567, 0.5055, 0.3509], ["Al", 0.4978, 0.2434, 0.3504], ["In", 0.7569, 0.0087, 0.3504], ["Al", 0.5109, 0.7591, 0.3522], ["In", 0.7478, 0.5023, 0.3527], ["As", 0.1142, 0.125, 0.3071], ["As", 0.3858, 0.375, 0.3071], ["As", 0.1142, 0.625, 0.3071], ["As", 0.3858, 0.875, 0.3071], ["As", 0.6142, 0.125, 0.3071], ["As", 0.8858, 0.375, 0.3071], ["As", 0.6142, 0.625, 0.3071], ["As", 0.8858, 0.875, 0.3071], ["Al", 0.0, 0.0, 0.2632], ["In", 0.25, 0.25, 0.2632], ["Al", 0.0, 0.5, 0.2632], ["In", 0.25, 0.75, 0.2632], ["Al", 0.5, 0.0, 0.2632], ["In", 0.75, 0.25, 0.2632], ["Al", 0.5, 0.5, 0.2632], ["In", 0.75, 0.75, 0.2632], ["As", 0.1142, 0.375, 0.2193], ["As", 0.3858, 0.125, 0.2193], ["As", 0.1142, 0.875, 0.2193], ["As", 0.3858, 0.625, 0.2193], ["As", 0.6142, 0.375, 0.2193], ["As", 0.8858, 0.125, 0.2193], ["As", 0.6142, 0.875, 0.2193], ["As", 0.8858, 0.625, 0.2193], ["Al", 0.0, 0.25, 0.1755], ["In", 0.25, 0.0, 0.1755], ["Al", 0.0, 0.75, 0.1755], ["In", 0.25, 0.5, 0.1755], ["Al", 0.5, 0.25, 0.1755], ["In", 0.75, 0.0, 0.1755], ["Al", 0.5, 0.75, 0.1755], ["In", 0.75, 0.5, 0.1755], ["As", 0.1142, 0.125, 0.1316], ["As", 0.3858, 0.375, 0.1316], ["As", 0.1142, 0.625, 0.1316], ["As", 0.3858, 0.875, 0.1316], ["As", 0.6142, 0.125, 0.1316], ["As", 0.8858, 0.375, 0.1316], ["As", 0.6142, 0.625, 0.1316], ["As", 0.8858, 0.875, 0.1316], ["Al", 0.0054, 0.9901, 0.0903], ["In", 0.2443, 0.2582, 0.087], ["Al", 0.0061, 0.4982, 0.0855], ["In", 0.2527, 0.7464, 0.0835], ["Al", 0.4936, 0.0032, 0.0899], ["In", 0.7503, 0.2507, 0.0904], ["Al", 0.4935, 0.5122, 0.0867], ["In", 0.7555, 0.7427, 0.0863], ["As", 0.1203, 0.384, 0.0383], ["As", 0.3786, 0.1215, 0.046], ["As", 0.0982, 0.8668, 0.0427], ["As", 0.3992, 0.6405, 0.0352], ["As", 0.6018, 0.3693, 0.0513], ["As", 0.8942, 0.1237, 0.0512], ["As", 0.6116, 0.8793, 0.0483], ["As", 0.8845, 0.6138, 0.0382], ["Al", 0.9848, 0.2516, 0.0007], ["In", 0.2008, 0.042, 0.0091], ["Al", 0.98, 0.7477, 0.9915], ["In", 0.2988, 0.4697, 0.9933], ["Al", 0.5004, 0.241, 0.0035], ["In", 0.735, 0.0264, 0.0125], ["Al", 0.5136, 0.811, 0.9893], ["In", 0.7552, 0.4547, 0.0042], ["Si", 0.1148, 0.6151, 0.7779], ["N", 0.8221, 0.7574, 0.6841], ["O", 0.6236, 0.4812, 0.5438], ["N", 0.5014, 0.0927, 0.4956], ["N", 0.6524, 0.3044, 0.7585], ["N", 0.8257, 0.9196, 0.6194], ["O", 0.8014, 0.1784, 0.9268], ["O", 0.2132, 0.0441, 0.6664], ["Si", 0.6416, 0.3547, 0.8076], ["N", 0.0782, 0.2715, 0.8195], ["N", 0.2878, 0.9113, 0.7752], ["N", 0.8917, 0.6949, 0.6169], ["O", 0.3557, 0.761, 0.8323], ["N", 0.997, 0.0781, 0.6437], ["N", 0.3817, 0.5423, 0.5459], ["N", 0.0796, 0.7688, 0.9485], ["N", 0.1549, 0.1405, 0.8896], ["N", 0.317, 0.7851, 0.9222], ["Si", 0.3769, 0.0975, 0.5201], ["Si", 0.7342, 0.8173, 0.9388], ["N", 0.7263, 0.8057, 0.8862], ["Si", 0.702, 0.1699, 0.7458], ["O", 0.6236, 0.4019, 0.6826], ["Si", 0.2158, 0.0242, 0.8636], ["Si", 0.0755, 0.6374, 0.5011], ["N", 0.8295, 0.6528, 0.7562], ["N", 0.7218, 0.9674, 0.9458], ["O", 0.9493, 0.3561, 0.4606], ["N", 0.5023, 0.7026, 0.6864], ["O", 0.7111, 0.0444, 0.4874], ["N", 0.1664, 0.6998, 0.7386], ["N", 0.0451, 0.2866, 0.5406], ["N", 0.4358, 0.874, 0.5457], ["Si", 0.4014, 0.2331, 0.8038], ["N", 0.5701, 0.6761, 0.5442], ["N", 0.9597, 0.5599, 0.6828], ["Si", 0.8577, 0.9849, 0.7813], ["Si", 0.5899, 0.3795, 0.5093], ["N", 0.6512, 0.3714, 0.9508], ["O", 0.6655, 0.7335, 0.6274], ["Si", 0.6441, 0.4354, 0.6357], ["Si", 0.4236, 0.0659, 0.6082], ["Si", 0.2817, 0.6507, 0.5383], ["N", 0.7215, 0.4702, 0.8121], ["Si", 0.9065, 0.5476, 0.7323], ["N", 0.9204, 0.3093, 0.6671], ["N", 0.2735, 0.8137, 0.6807], ["Si", 0.1629, 0.8254, 0.7692], ["O", 0.6409, 0.3186, 0.6075], ["N", 0.4645, 0.1425, 0.8359], ["Si", 0.8264, 0.8823, 0.8577], ["N", 0.8702, 0.9612, 0.5393], ["Si", 0.91, 0.2995, 0.7188], ["Si", 0.8922, 0.186, 0.6408], ["Si", 0.4049, 0.8021, 0.7057], ["N", 0.2069, 0.0795, 0.8184], ["N", 0.6858, 0.1052, 0.5651], ["O", 0.3682, 0.1502, 0.7659], ["Si", 0.9453, 0.6953, 0.6641], ["Si", 0.9761, 0.8474, 0.9255], ["N", 0.2379, 0.1549, 0.5193], ["Si", 0.6794, 0.6842, 0.8644], ["Si", 0.6761, 0.4225, 0.7276], ["N", 0.8417, 0.3034, 0.9889], ["N", 0.5246, 0.9065, 0.8163], ["N", 0.4382, 0.753, 0.7536], ["O", 0.827, 0.1896, 0.724], ["N", 0.1981, 0.3543, 0.7488], ["N", 0.9595, 0.4641, 0.601], ["Si", 0.8756, 0.6621, 0.5153], ["N", 0.0367, 0.8128, 0.6635], ["Si", 0.7643, 0.9726, 0.5745], ["N", 0.8961, 0.9349, 0.4573], ["Si", 0.139, 0.7981, 0.7], ["N", 0.4154, 0.339, 0.974], ["N", 0.4752, 0.9409, 0.9568], ["O", 0.5787, 0.4777, 0.4752], ["Si", 0.5616, 0.6863, 0.7334], ["O", 0.4889, 0.5312, 0.9455], ["N", 0.0862, 0.1594, 0.9767], ["N", 0.655, 0.7983, 0.7466], ["O", 0.664, 0.8804, 0.5649], ["O", 0.016, 0.5326, 0.7607], ["Si", 0.8492, 0.0225, 0.4928], ["N", 0.8077, 0.0292, 0.8693], ["O", 0.4732, 0.3383, 0.5313], ["Si", 0.4825, 0.0101, 0.8546], ["O", 0.9024, 0.1557, 0.4923], ["O", 0.1204, 0.0709, 0.4542], ["N", 0.3445, 0.4116, 0.4715], ["N", 0.4297, 0.9458, 0.6928], ["O", 0.1053, 0.8988, 0.733], ["Si", 0.9369, 0.3476, 0.571], ["N", 0.2975, 0.7368, 0.4973], ["Si", 0.5841, 0.0363, 0.943], ["Si", 0.1769, 0.245, 0.5552], ["N", 0.1679, 0.8857, 0.8651], ["Si", 0.5097, 0.3882, 0.9396], ["Si", 0.26, 0.0617, 0.7722], ["O", 0.1731, 0.1877, 0.6009], ["N", 0.4826, 0.3313, 0.8917], ["N", 0.6232, 0.5572, 0.744], ["N", 0.6185, 0.1511, 0.9763], ["Si", 0.1083, 0.0815, 0.9352], ["Si", 0.1743, 0.3719, 0.7971], ["Si", 0.5135, 0.5571, 0.5674], ["Si", 0.635, 0.1324, 0.5151], ["Si", 0.5249, 0.0552, 0.6878], ["N", 0.9734, 0.9982, 0.929], ["N", 0.9506, 0.816, 0.8743], ["O", 0.1608, 0.586, 0.5345], ["N", 0.7739, 0.4957, 0.6338], ["Si", 0.5521, 0.8038, 0.5652], ["O", 0.758, 0.1428, 0.6429], ["N", 0.1415, 0.1309, 0.7512], ["N", 0.4892, 0.3551, 0.8119], ["Si", 0.077, 0.1328, 0.7994], ["O", 0.0382, 0.8981, 0.5897], ["Si", 0.9756, 0.9307, 0.6317], ["Si", 0.8513, 0.5684, 0.5976], ["N", 0.8676, 0.2404, 0.5942], ["N", 0.6134, 0.088, 0.7213], ["Si", 0.9963, 0.8846, 0.5436], ["N", 0.8011, 0.603, 0.5531], ["Si", 0.1593, 0.2758, 0.864], ["O", 0.0961, 0.9552, 0.5206], ["Si", 0.0792, 0.7764, 0.8539], ["Si", 0.6838, 0.6147, 0.5241], ["Si", 0.3549, 0.4105, 0.5227], ["Si", 0.1165, 0.2583, 0.7258], ["N", 0.4726, 0.7652, 0.6072], ["N", 0.2913, 0.3074, 0.831], ["N", 0.8668, 0.7947, 0.9559], ["N", 0.6563, 0.6958, 0.8159], ["Si", 0.1327, 0.1409, 0.6458], ["N", 0.648, 0.5768, 0.8918], ["N", 0.9912, 0.7498, 0.522], ["Si", 0.5425, 0.6781, 0.6389], ["N", 0.1536, 0.4055, 0.8846], ["N", 0.8285, 0.4248, 0.7278], ["Si", 0.3799, 0.8509, 0.4997], ["Si", 0.4048, 0.3935, 0.8526], ["O", 0.1433, 0.2437, 0.6774], ["N", 0.6667, 0.2656, 0.4971], ["O", 0.2635, 0.7386, 0.5766], ["Si", 0.787, 0.7855, 0.636], ["Si", 0.1961, 0.6968, 0.9315], ["Si", 0.9076, 0.4463, 0.651], ["O", 0.4134, 0.1234, 0.5659], ["Si", 0.2045, 0.5243, 0.8623], ["N", 0.1125, 0.6081, 0.4543], ["O", 0.2623, 0.3521, 0.5523], ["Si", 0.2906, 0.8068, 0.872], ["N", 0.9749, 0.0363, 0.8013], ["Si", 0.7526, 0.1264, 0.8361], ["Si", 0.7238, 0.2081, 0.6004], ["N", 0.7558, 0.6864, 0.488], ["N", 0.3569, 0.963, 0.878], ["Si", 0.732, 0.2558, 0.96], ["O", 0.8587, 0.9081, 0.7406], ["N", 0.4988, 0.1164, 0.6437], ["N", 0.1738, 0.5167, 0.8109], ["N", 0.562, 0.0774, 0.8944], ["Si", 0.7147, 0.587, 0.7852], ["Si", 0.8359, 0.0482, 0.9195], ["N", 0.3344, 0.9538, 0.613], ["N", 0.6758, 0.2446, 0.8455], ["N", 0.7842, 0.8819, 0.8101], ["N", 0.2272, 0.9989, 0.9476], ["O", 0.8579, 0.3643, 0.5308], ["N", 0.5449, 0.5395, 0.6177], ["N", 0.091, 0.745, 0.8047], ["Si", 0.3077, 0.946, 0.6636], ["Si", 0.5494, 0.2119, 0.8708], ["Si", 0.1731, 0.041, 0.4964], ["Si", 0.9433, 0.2869, 0.5027], ["Si", 0.4047, 0.8356, 0.7942], ["Si", 0.5882, 0.6153, 0.9328], ["O", 0.3051, 0.9793, 0.4973], ["O", 0.2219, 0.5831, 0.9546], ["N", 0.6211, 0.7346, 0.9579], ["O", 0.3488, 0.5145, 0.8647], ["O", 0.9561, 0.5569, 0.4975], ["Si", 0.3588, 0.8312, 0.5878], ["N", 0.7537, 0.0948, 0.7878], ["Si", 0.7963, 0.7834, 0.7328], ["N", 0.1711, 0.6698, 0.8784], ["Si", 0.3443, 0.9302, 0.932], ["Si", 0.6502, 0.8351, 0.797], ["O", 0.4612, 0.8704, 0.4624]]}, "definitions": "The barrier for holes is the channel's valence edge less the insulator's, and that for electrons is the insulator's conduction edge less the channel's. By our own rule, the glass's valence edge passes over one filled level for every 20 anions, which in oxides usually puts it 0.2 to 0.7 eV under the highest, and with nitrogen can put it further. Its conduction edge passes over up to as many empty levels that are spread over fewer than ten atoms.", "run_times": ["r²SCAN and HSE06 on the channel's crystal in our DFT code (8 atoms): 322 s on 16 vCPUs (Intel Xeon).", "melt, quench and vibrations of the glass with PET-MAD, 6 runs (129 atoms): 2,822 to 3,154 s each on 4 vCPUs (AMD EPYC).", "r²SCAN relaxation of the glass in our DFT code, 5 runs (129 atoms): 83 to 142 s each on 16 vCPUs (AMD EPYC, Intel Xeon).", "levels of the glass in our DFT code, once with HSE06 and twice with dielectric-dependent PBE0, 5 runs (129 atoms): 141 to 441 s each on 16 vCPUs (AMD EPYC, Intel Xeon).", "r²SCAN relaxation of the glass in our DFT code, with no result: 363 s on 16 vCPUs (Intel Xeon).", "melt and quench of the insulator on the channel with PET-MAD, 10 runs (278 atoms): 518 to 1,858 s each on 16 vCPUs (AMD EPYC, Intel Xeon).", "r²SCAN relaxation of the stack in our DFT code, 10 runs (278 atoms): 185 to 518 s each on 16 vCPUs (AMD EPYC, Intel Xeon)."]}